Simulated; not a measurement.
{"formula": "Au3Ge", "space_group": "Pmm2", "property": "orbital make-up of the electronic states", "method": {"name": "r²SCAN, with Löwdin's projections of the states", "program": "our DFT code", "known_error": "In our tests on 61 crystals, our DFT code and VASP agreed within 0.05 eV on a centre and 1 point on a share nine times in ten, but another choice of orbitals often changes a share by 10 to 60% of itself, and typically moves a centre by 0.1 eV, or by 0.3 for an early metal's d and 0.7 for a metal's p."}, "notes": ["Our DFT code projects the states on free atoms' orbitals, made orthogonal by Löwdin's method, and our own script averages over energy, so counts and shares are approximate.", "A shell's centre is the mean energy of the middle 80% of its filled states, over all its element's atoms, and its marks are the means around their 10% and 90% points. Its count includes its share of the bonds, so a formally empty shell has one too.", "Energies are from the Fermi level, and states are counted down to −12 eV, or −17 for Ge 4s and Ge 4p. A shell may have gaps between its marks, so its centre is a mean and needn't be a level. Weight in a distant band can pull a mark far out, and the centre too.", "Densities of states are of both spins, and are converged to about 5%, except beside narrow peaks and in dips. Those at the Fermi level are averaged over about 0.1 eV, so beside a steep edge they take in its tail.", "The rest of the states lies in shells that aren't named, such as most elements' outer s, or in no orbital, as between the atoms. Most metals' empty p shells aren't projected on, so their neighbours' counts and shares take in part of that weight.", "These states are calculated without spin–orbit coupling, which would split Au 5d."], "caution": "The crystal's structure or ground state is in some doubt; see the notes after the results.", "values": {"filled_shells": {"Au 5d": {"electrons_per_atom": 9.7, "centre_eV": -4.51, "lower_mark_eV": -6.4, "upper_mark_eV": -2.6}, "Ge 4s": {"electrons_per_atom": 1.8, "centre_eV": -7.93, "lower_mark_eV": -11.1, "upper_mark_eV": -1.6}, "Ge 4p": {"electrons_per_atom": 2.7, "centre_eV": -4.24, "lower_mark_eV": -8.0, "upper_mark_eV": -0.6}}, "states_at_the_fermi_level_per_eV_per_atom": 0.35, "mean_states_per_eV_per_atom_in_ranges_from_the_fermi_level": {"−1.5 to 0 eV": 0.34, "−0.3 to 0 eV": 0.32, "0 to 0.3 eV": 0.35, "0 to 1.5 eV": 0.3}, "shares_at_the_fermi_level_percent": {"Ge 4p": 34, "Au 5d": 22, "Ge 4s": 6, "the rest": 39}, "states_at_the_fermi_level_per_eV_per_atom_of_its_element": {"Au 5d": 0.1, "Ge 4s": 0.081, "Ge 4p": 0.47}}, "structure": {"cell": {"a": 2.946, "b": 4.765, "c": 5.055}, "sites": [["Au", "1a", 0, 0, 0], ["Au", "1b", 0, 0.5, 0.3289], ["Au", "1c", 0.5, 0, 0.5039], ["Ge", "1d", 0.5, 0.5, 0.8281]], "relaxed_in": "r²SCAN", "starting_structure": "a calculated one from the Alexandria database"}, "ground_state": {"method": "r²SCAN", "program": "our DFT code", "energy_above_hull_meV_per_atom": 149, "magnetic_order": "none"}, "notes_on_the_results": {"notes": ["Within 1.5 eV of the Fermi level the density of states, per eV and atom and averaged over about 0.1 eV, is highest (0.40) at −0.90 eV. Within 1.5 eV of the Fermi level it is lowest (0.26) at +0.75 eV.", "The remaining notes are on the crystal's structure and ground state.", "Another structure of this formula, one built by analogy in space group Pmmn, lies 21 meV per atom below the crystal."]}, "run_times": {"this_property": ["Our DFT code, r²SCAN single point with density of states (4 atoms, 672 k-points, 4,004-point k-mesh for the density of states): 77 s on 4 vCPUs (Intel Xeon)."]}}